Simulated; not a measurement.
{"formula": "Tl2Hg3S4", "space_group": "C2/c", "property": "the gap, split-off energies, and Rashba and valley splittings of an insulator", "method": {"name": "a study of the band edges with spin–orbit coupling, starting from the crystal as relaxed in r²SCAN+rVV10", "program": "dft", "settings": {"functional": "r2SCAN"}, "run_in": "r²SCAN with spin–orbit coupling", "as_run": ["The DFT code calculated the crystal again in r²SCAN with spin–orbit coupling, self-consistently and with no atom moved."], "in_general": "The DFT code finds the band edges self-consistently with spin–orbit coupling, on the ground state's structure. A Rashba or other linear coefficient is half the slope at which the spins' branches part, from where time reversal joins them. In r²SCAN, split-off energies lie typically 5% under the measurements in Carrier and Wei (arXiv:cond-mat/0403409). One giant Rashba splitting matches Sakano's photoemission (arXiv:1205.3005). The gaps are too narrow. The DFT code gives the levels and spins. Our own scripts take their differences and slopes, and take the crystal field out of a split-off energy by Hopfield's model."}, "notes": ["The DFT code calculated the crystal again in r²SCAN with spin–orbit coupling, self-consistently and with no atom moved.", "The crystal has an inversion, which with time reversal keeps every level twofold, so no band's spins are split."], "values": {"band_gap_with_spin–orbit_coupling_in_r²SCAN_in_eV": 1.79, "split-off_energy_of_the_valence_edge_in_r²SCAN_in_eV": null, "spin_splitting_at_the_valence_edge_in_r²SCAN_in_meV": 0, "linear_coefficient_of_the_valence_edge's_spin_splitting_in_r²SCAN_in_eV_Å": 0, "share_of_Rashba's_pattern_in_the_valence_edge's_spins_in_r²SCAN_in_%": 0, "share_of_the_valence_edge's_spins_on_one_axis_in_r²SCAN_in_%": null, "overall_share_of_the_valence_edge's_spins_on_one_axis_in_r²SCAN_in_%": null, "split-off_energy_of_the_conduction_edge_in_r²SCAN_in_eV": null, "spin_splitting_at_the_conduction_edge_in_r²SCAN_in_meV": 0, "linear_coefficient_of_the_conduction_edge's_spin_splitting_in_r²SCAN_in_eV_Å": 0, "share_of_Rashba's_pattern_in_the_conduction_edge's_spins_in_r²SCAN_in_%": 0, "share_of_the_conduction_edge's_spins_on_one_axis_in_r²SCAN_in_%": null, "overall_share_of_the_conduction_edge's_spins_on_one_axis_in_r²SCAN_in_%": null, "valley_splitting_of_the_valence_edge_in_r²SCAN_in_meV": 0}, "structure": {"cell": {"a": 11.538, "b": 6.734, "c": 12.999, "beta": 114.91}, "sites": [["Tl", "8f", 0.1744, 0.0786, 0.0499], ["Hg", "4e", 0, 0.125, 0.25], ["Hg", "8f", 0.059, 0.3869, 0.6527], ["S", "8f", 0.0888, 0.3516, 0.4265], ["S", "8f", 0.1804, 0.1117, 0.7556]], "relaxed_in": "r²SCAN+rVV10", "starting_structure": "a measured one from the Crystallography Open Database"}, "notes_on_the_results": {"notes": ["Band gap with the coupling: 1.79 eV, indirect, from a point near k = (0.74, 0.39, −0.24) to Γ, against 1.80 eV without it. Here k is in the reciprocal axes of the conventional cell.", "Without the coupling, neither edge is a threefold level that lies clear of the other bands, so no split-off energy is given."]}, "run_times": {"this_calculation": ["r²SCAN single point, 2 runs (18 atoms): 11 s (24 k-points) and 25 s (96 k-points) on 4 vCPUs (Intel Xeon 6975P-C).", "r²SCAN single point with band energies, 4 runs (18 atoms, 24 k-points): from 18 s (bands at 23 k-points) to 27 s (bands at 17 k-points) on 4 vCPUs (Intel Xeon), summing to 89 s.", "r²SCAN+SOC single point with band energies (18 atoms, 24 k-points, with a search for the band edges over many further k-points): 21 s on 16 vCPUs (AMD EPYC).", "Together these used 14 vCPU-minutes."]}}